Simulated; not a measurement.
{"formula": "Li2GeF6", "space_group": "P4_2/mnm", "property": "doping limits", "method": {"name": "r²SCAN supercells of the charged native defects, at one k-point, corrected for their size, and set against HSE06's band edges", "program": "VASP 6.6.1, with our DFT code for the band edges and the permittivity, and pydefect 0.10.1 for the correction", "known_error": "Where two crystals' limits differed by 0.75 eV or more, the one with the lower value had reached the higher measured carrier density in 26 of 26 p-type pairs, mostly against three oxides, and 36 of 47 n-type ones, and in wide gaps the limits can be too hopeful by 0.7 eV or more."}, "notes": ["The limits are from vacancies of Li, Ge and F; the vacancy of a whole GeF₆ ion; interstitial Li, Ge and F; the antisites F on Li, F on Ge, Li on F, Ge on F, Ge on Li and Li on Ge. Net charges are in brackets, with any spin. With its electrons paired, each is taken at its usual charges, or, if it has none, at growing charges of both signs, up to one that is too great for it, and beyond 4 only as far as its ions' full charges lead. Unpaired electrons are tried where one of those states has a level for them. A listed state needn't be the defect's stable one anywhere in the gap, and at a high charge may include carriers that the host traps beside it. No molecular ion was calculated as an interstitial. The supercell has 90 atoms, and its images lie 9.9 Å apart. There, at one mean-value k-point, away from Γ, VASP relaxed 100 defect structures with PBEsol, and then, with r²SCAN, each defect's best at each charge that it held. A relaxation stops, often at its first step in the second functional, once it is predicted to gain under 4 meV more in the first or 8 meV in the second, and that gain is counted. One that runs out of steps may have up to 50 meV left. The size correction (after Kumagai and Oba) uses a static permittivity of 5.6 to 6.3 by axis.", "A limit is the Fermi level at which the first of these native defects costs nothing, and says nothing of whether a dopant dissolves or is shallow. The growth may be as rich in F as the element is at 0 K, and isn't limited by the hot gas.", "The remaining notes are on the crystal's structure and ground state.", "The gap of a halide in r²SCAN is typically 25 to 35% too narrow, by our tests."], "caution": "Some of these results are doubtful; see the notes after them.", "values": {"host_band_gap_eV": 8.81, "p_type_limit_above_valence_band_eV": 0.45, "n_type_limit_below_conduction_band_eV": null, "growth_for_these_limits": "the best for each doping", "are_only_lower_bounds": true}, "structure": {"cell": {"a": 4.558, "c": 8.756}, "sites": [["Li", "4e", 0, 0, 0.3384], ["Ge", "2a", 0, 0, 0], ["F", "4f", 0.2805, 0.2805, 0], ["F", "8j", 0.3096, 0.3096, 0.3493]], "relaxed_in": "r²SCAN", "starting_structure": "a calculated one from the Materials Project"}, "ground_state": {"method": "r²SCAN", "program": "our DFT code", "energy_above_hull_meV_per_atom": 0, "magnetic_order": "none"}, "notes_on_the_results": {"notes": ["Aligned by the mean electrostatic potential, HSE06's valence-band top lies 1.16 eV below r²SCAN's, and its conduction-band bottom 0.47 eV above r²SCAN's, whose gap is 7.19 eV with the supercell's settings. The chemical potentials are bounded by the crystal's competing phases, calculated in our DFT code with r²SCAN at 0 K. Any lower form of its own formula is ignored.", "p-type limit: 0.45 eV, counted from the valence-band top into the gap. With the Fermi level there, interstitial Li (+) costs nothing. This is in the growth that favours p-type doping most, with chemical potentials, counted from the elements at 0 K, of −6.99 eV for Li, −12.73 eV for Ge and 0.00 eV for F, in equilibrium with F₂ and solid LiGeF₅ from Alexandria. The limit depends on how stable solid LiGeF₅ really is, for which only a predicted structure was used.", "In that growth, with the Fermi level at the valence-band top, the formation energies, in the order in which the donors would pin it, are −0.45 eV for interstitial Li (+), −1.22 eV for Ge on Li (3+), −0.25 eV for the F vacancy (+), −0.13 eV for the GeF₆ vacancy (2+), 0.23 eV for Li on F (2+), 0.81 eV for interstitial Ge (4+), 0.31 eV for interstitial F (+), 4.00 eV for Ge on F (5+), 5.35 eV for Ge on F (4+, spin 1/2), 2.70 eV for Ge on Li (2+, spin 1/2), 4.21 eV for interstitial Ge (3+, spin 1/2), 1.71 eV for F on Li (+, spin 1/2), 5.70 eV for Ge on F (3+), 6.83 eV for interstitial Ge (2+), 3.60 eV for F on Ge (+, spin 1), 5.12 eV for Li on F (+, spin 1/2), 10.27 eV for Ge on F (2+, spin 1/2), 5.66 eV for Ge on Li (+), 12.60 eV for interstitial Ge (+, spin 1/2) and 13.97 eV for Ge on F (+). For a lower form of Ge on F (5+) there is only a rough estimate from PBEsol, by which it would pin the Fermi level later. Interstitial Li (+) has 4 F at 1.85 Å.", "n-type limit: not settled, since a calculation gave no energy for the F vacancy (−), which might pin first. The structures that did settle put it at 2.08 eV or more, counted from the conduction-band bottom into the gap. With the Fermi level at that value, the Li vacancy (−) costs nothing. This is with chemical potentials, counted from the elements at 0 K, of −2.84 eV for Li, 0.00 eV for Ge and −3.51 eV for F, in equilibrium with elemental Ge and solid LiF from the Materials Project.", "In that growth, with the Fermi level at the conduction-band bottom, the formation energies, in the order in which the acceptors would pin it, are −2.08 eV for the Li vacancy (−), −3.20 eV for the Ge vacancy (4−), −2.39 eV for Li on Ge (3−), −1.48 eV for F on Li (2−), −1.85 eV for F on Ge (5−), −1.20 eV for Li on F (4−), −0.28 eV for interstitial F (−), −0.49 eV for Li on F (2−), −0.47 eV for Li on F (3−, spin 1/2), 0.80 eV for F on Ge (4−, spin 1/2), 0.62 eV for the Ge vacancy (3−, spin 1/2), 1.27 eV for Li on Ge (2−, spin 1/2), 1.55 eV for Li on F (−, spin 1/2), 2.17 eV for Ge on F (−), 3.10 eV for F on Li (−, spin 1/2), 10.38 eV for F on Ge (2−, spin 1/2) and 14.81 eV for F on Ge (−, spin 1). Where a defect costs more at a greater charge, by these energies it never takes that charge with the Fermi level in the gap. For F on Ge (3−) and Ge on F (3−) there is only a rough estimate from PBEsol, by which each would pin the Fermi level later. Around the Li vacancy (−), its 6 nearest F (at first 2.00 to 2.05 Å away) move about 0.05 Å outwards.", "HSE06 often falls short in a gap this wide. DD-RSH-CAM, a hybrid whose exact exchange follows the crystal's screening in r²SCAN, puts the band edges 13.7 eV apart, by our DFT code and without spin–orbit coupling. With its edges in place of HSE06's, the same defects would give a p-type limit of 3.92 eV. That can't be trusted across so large a difference, but the limits from HSE06 are probably too hopeful.", "F on Li (2+), F on Ge (3+), F on Ge (2+), Li on F (4+) and Li on F (3+) are left out, since each doesn't hold that charge here, and takes electrons from the valence band or from distant atoms. F on Li (4−) and F on Li (3−) are left out, since each doesn't hold that charge here, and gives electrons to the conduction band or to distant atoms. Whether a defect holds a charge was tested only in PBEsol or r²SCAN, so a state that is left out might be held with the Fermi level between r²SCAN's band edge and HSE06's. The p-type limit lies beyond r²SCAN's own band edge, so such a state could pin the Fermi level sooner. One of the runs for each of F on Ge (+, spin 1), F on Ge (−, spin 1) and F on Ge (3−) gave no usable energy, so a cheaper form may have been missed. A hole or an electron in a wide orbital that is made of a band's own states is taken to move with that band's edge from r²SCAN to HSE06. The formation energies above include that change, which is 1.16 eV for F on Li (+, spin 1/2).", "A self-trapped hole in the perfect crystal, which isn't counted here, costs nothing with the Fermi level 1.67 eV above the valence-band top, so by this method it pins the Fermi level there first."]}, "run_times": {"this_property": ["Our DFT code, r²SCAN single point (18 atoms, 75 k-points): 6 s on 4 vCPUs (AMD EPYC).", "Our DFT code, HSE06 single point with band energies (18 atoms, 32 k-points, bands at 1 k-point): 19 s on 16 vCPUs (Intel Xeon).", "Our DFT code, r²SCAN single point with band energies (18 atoms, 128 k-points, bands at 4 k-points): 16 s on 4 vCPUs (Intel Xeon).", "Our DFT code, r²SCAN DFPT Γ-point phonons, permittivity and Born charges with their ground state (18 atoms, 75 k-points, further k-points of its own for the field's response): 36 s on 16 vCPUs (AMD EPYC).", "pydefect, finite-size charge corrections, 135 runs: 1 to 4 s each on 4 vCPUs, summing to 4.8 min.", "Our DFT code, r²SCAN DFPT permittivity and Born charges with their ground state (18 atoms, 75 k-points, further k-points of its own for the field's response): 9 s on 16 vCPUs (AMD EPYC).", "Our DFT code, RPA@r²SCAN dielectric matrix at one q-point with its ground state (18 atoms, 4 k-points, 759 empty bands, 150 eV screening cutoff): 22 s on 16 vCPUs (Intel Xeon).", "Our DFT code, DD-RSH-CAM single point (18 atoms, 32 k-points): 16 s on 16 vCPUs (Intel Xeon).", "Our DFT code, DD-RSH-CAM's screened stand-in single point with band energies (18 atoms, 32 k-points, bands at 1 k-point): 16 s on 16 vCPUs (AMD EPYC).", "Its runs, timed or not, include those on the perfect crystal, and any on an element, but not those behind its hull of competing phases."]}}